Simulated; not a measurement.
{"formula": "CrSb2", "space_group": "Pnnm", "property": "relaxed structure and ground state", "method": {"name": "PBE", "program": "dft", "in_general": "The crystal is relaxed with density functional theory in a plane-wave PAW code, using PBE, a GGA functional, with spin. DFT starts from a learned potential's guess (PET-MAD or PET-OMat) where that lies near the starting structure, and from the starting structure too where the guess goes far. A few collinear magnetic orders are tried wherever a moment survives, and the relaxation keeps the starting symmetry unless such an order lowers it. All this is at 0 K, for perfectly ordered crystals, without zero-point energy, spin–orbit coupling, a Hubbard U or long-range dispersion forces."}, "values": {"volume_Å3_per_atom": 23.05, "density_g_per_cm3": 7.1, "formation_energy_eV_per_atom": 0.052, "band_gap_eV": 0.0, "magnetic_order": "antiferromagnetic", "net_spin_moment_μB_per_formula_unit": 0.0, "largest_atomic_spin_moment_μB": 2.59}, "structure": {"cell": {"a": 6.039, "b": 6.908, "c": 3.315}, "sites": [["Cr", "2a", 0, 0, 0], ["Sb", "4g", 0.1821, 0.3627, 0]], "relaxed_in": "PBE", "starting_structure": "a measured one from the Crystallography Open Database", "before_relaxation": {"space_group": "Pnnm", "cell": {"a": 6.027, "b": 6.874, "c": 3.272}, "sites": [["Cr", "2a", 0, 0, 0], ["Sb", "4g", 0.1764, 0.3638, 0]]}}, "measured": ["Measured at an unlisted temperature: a = 6.027 Å, b = 6.874 Å and c = 3.272 Å (Acta Chemica Scandinavica A 33, 469, 1979; COD 9012573). The relaxed volume is 2.0% larger. In the measured cell, the relaxed fractional coordinates put every atom within 0.04 Å of its measured place."], "notes_on_the_results": {"notes": ["Relaxed CrSb₂: space group Pnnm, 6 atoms in the primitive cell, 23.05 Å³ per atom, 7.10 g/cm³", "Neighbours: Cr has 6 Sb (4 at 2.71 and 2 at 2.74 Å) and 2 Cr at 3.31 Å. Sb has 3 Cr (2 at 2.71 and 1 at 2.74 Å) and 1 Sb at 2.90 Å.", "Formation energy: 0.052 eV per atom, from antiferromagnetic bcc Cr (space group Im-3m) and rhombohedral Sb (space group R-3m).", "Magnetism: antiferromagnetic, with no net moment. Spins are opposed in all of the Cr–Cr pairs at 3.31 Å. The spins form alternating (011) layers, 3.0 Å apart. The moments within atomic spheres, whose radii are about 0.4 of each atom's shortest bond and so grow with it, are Cr ±2.59, Sb ±0.04 μB.", "This is the lowest state found from 20 collinear starts. On one structure close to the final one, rougher runs with fewer k-points give the states these energies in meV per Cr, by the share of Cr–Cr pairs that are opposed: this order (all at 3.31 Å, half at 4.88 Å, none at 6.04 Å and all at 6.91 Å), −180; all at 3.31 Å, half at 4.88 Å, none at 6.04 Å and none at 6.91 Å, −173; all at 3.31 Å, half at 4.88 Å, all at 6.04 Å and none at 6.91 Å, −170; half at 3.31 Å, 3/4 at 4.88 Å, half at 6.04 Å and none at 6.91 Å, −78; parallel, 0. With each relaxed and with the full k-points, this state lies 154 meV per Cr below parallel spins. The list leaves out further states, from +35 up.", "This order strains the crystal by up to 0.6% and shifts atoms by up to 0.02 Å, which is averaged out in the structure above.", "Band gap (PBE): none, or under 0.05 eV, as the valence and conduction bands touch or nearly do. They are at most 0.02 eV apart, and the search goes no further. The density of states at the Fermi level, averaged over about 0.1 eV, is 0.10 per eV per atom."]}, "run_times": {"this_calculation": ["PBE single point, 28 runs: from 8 s (6 atoms, 60 k-points, spin-polarised) to 94 s (12 atoms, 120 k-points, spin-polarised, light settings) on 4 vCPUs, summing to 13 min.", "PBE single point, 8 runs (spin-polarised): from 11 s (24 atoms, 90 k-points, light settings) to 2.5 min (24 atoms, 320 k-points) on 16 vCPUs, summing to 5.4 min.", "PBE relaxation, 4 runs (spin-polarised, 6 steps): from 14 s (6 atoms, 270 k-points) to 8.2 min (24 atoms, 48 k-points) on 16 vCPUs, summing to 11 min.", "PBE single point with band energies, 3 runs (12 atoms, 640 k-points, spin-polarised): from 25 s (bands at 15 k-points) to 91 s (bands at 262 k-points) on 16 vCPUs, summing to 2.4 min.", "Together these used 5.8 vCPU-hours."]}}